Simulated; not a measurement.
{"formula": "LaGaO3", "space_group": "Pnma", "property": "an insulator's gap by GW with its levels iterated, and r²SCAN's screening held", "method": {"name": "evGW₀, starting from the crystal as relaxed in r²SCAN", "program": "VASP 6.6.1; our DFT code", "as_run": ["evGW₀, by VASP on top of our DFT code's G₀W₀, on the structure that r²SCAN relaxed in our DFT code, without spin–orbit coupling or phonons. The levels in G are iterated, while the orbitals and the screening stay r²SCAN's."], "by_quantity": ["band gap, least direct gap: evGW₀"], "in_general": "The quasiparticle levels are put back into the Green's function until they reproduce themselves, while the orbitals and the screening stay r²SCAN's. That suits s and p semiconductors, and fails where r²SCAN's bands are poor. Spin–orbit coupling and phonons are left out. On nine simple solids it missed measured gaps, with phonons' effect removed, by 0.1 eV on average and 0.4 at worst. Our DFT code calculates the first step and VASP the further cycles. Our own scripts extrapolate the first step in plane waves and k-points, add the cycles' change, and interpolate onto denser bands.", "caveats": ["r²SCAN puts the empty f levels of La among the d levels and mixes the two, which GW on fixed orbitals can't undo. Where those states form the conduction bottom, the gap can come out too wide. In our tests on eleven such crystals, a start from HSE06 gave from 0.7 eV less to 0.5 more than one from r²SCAN, and 0.2 less in the median, where in other wide gaps it gives 0.2 to 0.5 more."]}, "notes": ["evGW₀, by VASP on top of our DFT code's G₀W₀, on the structure that r²SCAN relaxed in our DFT code, without spin–orbit coupling or phonons. The levels in G are iterated, while the orbitals and the screening stay r²SCAN's.", "r²SCAN puts the empty f levels of La among the d levels and mixes the two, which GW on fixed orbitals can't undo. Where those states form the conduction bottom, the gap can come out too wide. In our tests on eleven such crystals, a start from HSE06 gave from 0.7 eV less to 0.5 more than one from r²SCAN, and 0.2 less in the median, where in other wide gaps it gives 0.2 to 0.5 more."], "structure": {"cell": {"a": 5.501, "b": 7.782, "c": 5.522}, "sites": [["La", "4c", 0.0203, 0.25, 0.4947], ["Ga", "4a", 0, 0, 0], ["O", "4c", -0.0086, 0.25, 0.9307], ["O", "8d", 0.2261, 0.5371, 0.7267]], "relaxed_in": "r²SCAN", "starting_structure": "a measured one from the Crystallography Open Database"}, "values": {"band_gap_by_evGW₀_in_eV": 6.11, "least_direct_gap_by_evGW₀_in_eV": 6.22}, "notes_on_the_results": {"notes": ["Band gap by evGW₀: 6.11 eV, indirect, from the zone-boundary point k = (0.5, 0, 0.5) to Γ. The least direct gap is 6.22 eV, at Γ. Here k is in the reciprocal axes of the conventional cell.", "Between the two edge states r²SCAN gives a gap of 4.39 eV, one step of GW from it gives 5.86 and evGW₀ gives 6.11.", "One step keeps only the share Z of the correction, 0.78 at the top and 0.83 at the bottom, and iterating the levels restores part of the rest.", "Convergence: the first step is our DFT code's, extrapolated in its k-mesh and basis, with a remainder that is fitted to higher cutoffs in small cells. What the cycles add to it is VASP's, on 8 k-points with the screening cut off at 100 eV. The numerical error is about ±0.09 eV, its largest part from the first step's extrapolations."], "on_the_method": {"caveats": ["The numerical error is about ±0.09 eV, its largest part from the first step's extrapolations."], "uncertainty_of_the_calculation": {"band gap": "0.09 eV"}}}, "run_times": {"this_calculation": ["Our DFT code, G₀W₀@r²SCAN quasiparticle energies with their ground state, 4 runs (20 atoms): from 35 s (2 k-points, 621 bands, 100 eV screening cutoff) to 10 min (16 k-points, 621 bands, 100 eV screening cutoff) on 4 vCPUs (AMD EPYC), summing to 23 min.", "Our DFT code, G₀W₀@r²SCAN quasiparticle energies with their ground state, 2 runs (20 atoms): 6.6 min (2 k-points, 2,351 bands, 260 eV screening cutoff) and 18 min (32 k-points, 621 bands, 100 eV screening cutoff) on 16 vCPUs.", "Our DFT code, r²SCAN single point with band energies (20 atoms, 36 k-points, bands at 6 k-points): 6 s on 4 vCPUs (AMD EPYC)."]}}